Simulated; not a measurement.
{"formula": "Pb2Cu(OH)2Br3", "space_group": "I4_1/acd", "property": "relaxed structure and formation energy", "method": {"name": "r²SCAN+rVV10", "program": "dft", "known_error": "On molecular and organic crystals with hydrogen in our tests, none with a Hubbard U, it put 14 formation energies 0.1 eV per atom below their measured enthalpies, and made volumes 5% too small, on average. Its competing phases and elements may have used any of our builds. Put on one zero, their energies agreed within 0.13 meV per atom in nine of ten, but about one magnetic run in fifty ended in another state."}, "notes": ["The values with spin–orbit coupling rest on a further run, with no atom moved. All the others leave it out. In our tests on four compounds of Pb, formation energies lay 0.12 eV per atom below measured enthalpies on average without the coupling, and 0.03 below with it.", "The hull is built from a list of measured and predicted phases of these elements, in the same method. Most of those were relaxed by a learned potential and then loosely by DFT, which in a few left the potential's cell as it was.", "In our tests the cohesive energies of 22 transition metals missed by 0.4 eV per atom on average, and a compound carries its elements' errors in proportion.", "Without spin–orbit coupling, which lowers free atoms of Tl, Pb, Bi and Po, the cohesive energy is too high.", "The formation energy leaves out zero-point energy, which matters with so much hydrogen.", "A label such as Br1 counts that element's sites, in the structure's order.", "Our list of phases has no other structure of this formula, so none was compared.", "r²SCAN binds monovalent Cu in halides too weakly against divalent Cu and the metal, by 0.3 to 0.5 eV for each Cu atom in our tests against measurement. So it makes the real CuCl, CuBr and CuI unstable, and halides with less Cu too stable.", "r²SCAN+rVV10 puts Cu's and Ag's filled d levels too high, so such a compound's gap is typically 1 to 2 eV too narrow, and can close.", "With spin–orbit coupling a gap in r²SCAN+rVV10 is usually too narrow, so it needn't be nearer the real one than the gap without."], "caution": "Some of these results are doubtful; see the notes after them.", "values": {"formation_energy_eV_per_atom": -1.032, "energy_above_hull_meV_per_atom": 3, "cohesive_energy_eV_per_atom": 3.55, "band_gap_eV": 1.98, "gap_is_direct": true, "least_direct_gap_eV": 1.98, "density_g_per_cm3": 6.35, "volume_Å3_per_atom": 19.66, "magnetic_order": "none", "formation_energy_with_spin_orbit_eV_per_atom": -0.969, "band_gap_with_spin_orbit_eV": 1.64, "least_direct_gap_with_spin_orbit_eV": 1.64, "dimensions_of_bonding": 1, "is_polar": false, "nearest_neighbours_Å": {"O–H": 0.97, "Pb–O": 2.39, "Cu–Br": 2.43}, "neighbours": {"Pb": "3 O (1 at 2.39, 1 at 2.40 and 1 at 2.43 Å) and 5 Br at 3.27 to 3.41 Å [PbO₃Br₅ square antiprism]", "Cu": "4 Br (2 at 2.43 and 2 at 2.46 Å) [CuBr₄ tetrahedron, angles 104 to 116°]", "O": "1 H at 0.97 Å and 3 Pb (1 at 2.39, 1 at 2.40 and 1 at 2.43 Å)", "H": "1 O at 0.97 Å, facing 1 Br at 2.61 Å (O–H···Br 155°)", "Br1": "2 Cu at 2.46 Å (139° apart) and 2 Pb at 3.37 Å", "Br2": "1 Cu at 2.43 Å and 4 Pb at 3.27 to 3.41 Å"}, "shortest_distances_of_other_pairs_Å": {"Pb–Cu": 3.72, "Pb–Pb": 3.79}, "lowest_mixture_of_other_formulas": [{"formula": "Pb(OH)Br", "space_group": "Pnma", "share_of_atoms": 0.4, "formation_energy_eV_per_atom": -1.195, "structure_is_from": "the Materials Project"}, {"formula": "PbBr2", "space_group": "Pnma", "share_of_atoms": 0.3, "formation_energy_eV_per_atom": -1.055, "structure_is_from": "the Materials Project"}, {"formula": "H2O", "space_group": "R-3", "share_of_atoms": 0.15, "formation_energy_eV_per_atom": -1.067, "structure_is_from": "the Materials Project"}, {"formula": "CuO", "space_group": "C2/c", "share_of_atoms": 0.1, "formation_energy_eV_per_atom": -0.803, "structure_is_from": "the Materials Project"}, {"formula": "Cu", "share_of_atoms": 0.05}], "energy_above_that_mixture_meV_per_atom": 3}, "measured": ["Measured at 298 K: a = 14.171 Å and c = 15.849 Å (Xue et al., Dalton Transactions, 2017; COD 7042527). The relaxed volume is 1.2% smaller. In the measured cell, the relaxed fractional coordinates put every atom but H within 0.05 Å of its measured place, and every H within 0.20 Å. A measured place of H is often rough, above all where it was found with X-rays, which hardly see H and put it too near the atom that it is bonded to.", "Measured: volume 19.89 Å³/atom (298 K, diffraction)."], "structure": {"origin_choice": 2, "cell": {"a": 14.135, "c": 15.741}, "sites": [["Pb", "32g", 0.0966, 0.1517, 0.4578], ["Cu", "16f", 0.3352, 0.5852, 0.125], ["O", "32g", 0.0688, 0.182, 0.9418], ["H", "32g", 0.1079, 0.14, 0.2742], ["Br", "16e", 0.2254, 0, 0.25], ["Br", "32g", 0.0025, 0.047, 0.6228]], "relaxed_in": "r²SCAN+rVV10", "before_relaxation": {"source": "a measured one from the Crystallography Open Database", "space_group": "I4_1/acd", "origin_choice": 2, "cell": {"a": 14.171, "c": 15.849}, "sites": [["Pb", "32g", 0.0957, 0.1525, 0.4576], ["Cu", "16f", 0.335, 0.585, 0.125], ["O", "32g", 0.0676, 0.1821, 0.9392], ["H", "32g", 0.0995, 0.1492, 0.28], ["Br", "16e", 0.2271, 0, 0.25], ["Br", "32g", 0.0029, 0.0467, 0.6223]]}}, "notes_on_the_results": {"notes": ["DFT reaches this structure both by itself and after a learned potential has taken the relaxation's first steps. No distortion of lower symmetry was looked for, except any that an order of spins or orbitals brings, so the crystal may be unstable against one.", "Through its 3 O and 5 Br, Pb shares faces with 3 Pb, edges with 3 Pb and 1 Cu, and corners with 4 Pb and 4 Cu. Through its 4 Br, Cu shares edges with 2 Pb, and corners with 8 Pb and 2 Cu (Cu–Br–Cu 139°).", "The strongest bonds, judged by their lengths, form chains and separate Pb₄O₄H₄ groups, and the shortest contact between those is Cu–H at 2.60 Å. Between atoms other than H it is Pb–Br at 3.27 Å.", "The formation energy is relative to fcc Pb, fcc Cu, O₂ molecules, H₂ molecules and solid Br₂.", "The relaxed crystal is itself among the listed phases, and the Materials Project or the COD lists a sample in its space group.", "No moments survive from a start with parallel spins.", "The band gap is direct, at Γ.", "Its band edges weren't searched for again with spin–orbit coupling, so its gap with that may be too wide."]}, "run_times": {"relaxation_and_ground_state": ["The learned potential PET-MAD, first guess at the structure, which DFT may not use (80 atoms): 19 s on 4 vCPUs (AMD EPYC).", "r²SCAN+rVV10 single point, 3 runs (80 atoms): from 16 s (4 k-points) to 43 s (2×2×2 k-mesh, spin-polarised) on 16 vCPUs (Intel Xeon), summing to 92 s.", "r²SCAN+rVV10 relaxation, 4 runs (80 atoms): from 34 s (4 k-points, 4 steps) to 61 s (2×2×2 k-mesh, 7 steps) on 16 vCPUs (Intel Xeon), summing to 3.1 min.", "r²SCAN+rVV10 single point with band energies, 2 runs (80 atoms, 2×2×2 k-mesh): 18 s (bands at 3 k-points) and 89 s (bands at 28 k-points) on 16 vCPUs (Intel Xeon).", "r²SCAN+rVV10+SOC single point with band energies (80 atoms, 4 k-points, bands at 9 k-points): 2.9 min on 16 vCPUs (Intel Xeon).", "Together these used 2.5 vCPU-hours."]}}